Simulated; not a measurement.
{"formula": "ScB12", "space_group": "Fm-3m", "property": "plasma frequency and Fermi velocity", "method": {"name": "r²SCAN", "program": "The DFT code and BoltzTraP2 26.3.1", "known_error": "In our tests on 28 metals, its plasma frequencies missed the measured ones by 13% in the median and were mostly too high, most of all in the magnets Fe and FeSn, at 1.7 and 2.6 times the measured."}, "notes": ["BoltzTraP2 interpolated the bands from 73 irreducible k-points. The sums over the Fermi surface are at 300 K, without spin–orbit coupling. The plasma frequency is Drude's, unscreened. All electrons are taken to have one mean free path λ, which isn't calculated. Correlations that make electrons heavier are left out."], "structure": {"cell": {"a": 7.4}, "sites": [["Sc", "4a", 0, 0, 0], ["B", "48i", 0.5, 0.1693, 0.1693]], "relaxed_in": "r²SCAN", "starting_structure": "a measured one from the Crystallography Open Database"}, "values": {"plasma_frequency_eV": 5.2, "rms_fermi_velocity_1e5_m_per_s": 9.99, "resistivity_times_mean_free_path_1e-16_ohm_m2": 18.2}, "ground_state": {"method": "r²SCAN", "program": "dft", "energy_above_hull_meV_per_atom": 0, "magnetic_order": "none"}, "run_times": {"this_property": ["r²SCAN single point with band energies, 2 runs (13 atoms, 432 k-points): 3 s (bands at 35 k-points) and 3 s (bands at 73 k-points) on 4 vCPUs (AMD EPYC).", "r²SCAN single point with band energies (13 atoms, 432 k-points, bands at 320 k-points): 4 s on 16 vCPUs (AMD EPYC).", "BoltzTraP2, band interpolation and Boltzmann transport, 2 runs (13 atoms, 2 bands): 6 s (35 irreducible k-points) and 6 s (73 irreducible k-points) on 4 vCPUs (AMD EPYC).", "Together these used 2.3 vCPU-minutes."]}}